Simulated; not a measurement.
{"formula": "BiSc(BO3)2", "space_group": "R-3", "property": "orbital make-up of the electronic states", "method": {"name": "r²SCAN, with Löwdin's projections of the states", "program": "our DFT code", "known_error": "In our tests on 61 crystals, our DFT code and VASP agreed within 0.05 eV on a centre and 1 point on a share nine times in ten, but another choice of orbitals often changes a share by 10 to 60% of itself, and typically moves a centre by 0.1 eV, or by 0.3 for an early metal's d and 0.7 for a metal's p."}, "notes": ["Our DFT code projects the states on free atoms' orbitals, made orthogonal by Löwdin's method, and our own script averages over energy, so counts and shares are approximate.", "A shell's centre is the mean energy of the middle 80% of its filled states, over all its element's atoms, and its marks are the means around their 10% and 90% points. Its count includes its share of the bonds, so a formally empty shell has one too.", "What a shell has below the lowest energy that is counted, as in the 2s bands of N, O and F, is left out, so its count can be short.", "Energies are from the valence-band top, and states are counted down to −12 eV, or −17 for Bi 6s. A shell may have gaps between its marks, so its centre is a mean and needn't be a level. Weight in a distant band can pull a mark far out, and the centre too.", "The shares of the highest filled and the lowest empty state are means over any states that are degenerate with them. Those within 0.3 eV can differ, since a flatter band nearby can outweigh that state.", "The rest of the states lies in shells that aren't named, such as most elements' outer s, or in no orbital, as between the atoms. Most metals' empty p shells aren't projected on, so their neighbours' counts and shares take in part of that weight.", "The d shell of Sc is wide enough to take in part of the neighbours' states, so its weight in the filled states can be too high.", "These states are calculated without spin–orbit coupling, which would split Bi 6p.", "The remaining notes are on the crystal's structure and ground state.", "With spin–orbit coupling a gap in r²SCAN is usually too narrow, so it needn't be nearer the real one than the gap without."], "structure": {"cell": {"a": 4.949, "c": 16.133}, "sites": [["Bi", "3a", 0, 0, 0], ["Sc", "3b", 0, 0, 0.5], ["B", "6c", 0, 0, 0.2438], ["O", "18f", 0.0341, 0.2937, 0.2448]], "relaxed_in": "r²SCAN", "starting_structure": "a calculated one, made by putting other elements into a structure from the Materials Project or the Crystallography Open Database and relaxing it with the learned potential PET-OMat"}, "values": {"filled_shells": {"Bi 6s": {"electrons_per_atom": 1.9, "centre_eV": -8.21, "lower_mark_eV": -9.9, "upper_mark_eV": -0.5}, "Bi 6p": {"electrons_per_atom": 1.2, "centre_eV": -4.22, "lower_mark_eV": -6.3, "upper_mark_eV": -2.1}, "Sc 3d": {"electrons_per_atom": 1.1, "centre_eV": -3.59, "lower_mark_eV": -6.2, "upper_mark_eV": -1.3}, "B 2p": {"electrons_per_atom": 1.0, "centre_eV": -4.85, "lower_mark_eV": -5.9, "upper_mark_eV": -3.0}, "O 2p": {"electrons_per_atom": 5.0, "centre_eV": -3.23, "lower_mark_eV": -6.1, "upper_mark_eV": -1.0}}, "shares_within_0.3_eV_of_the_valence_band_top_percent": {"O 2p": 81, "Bi 6s": 13, "Sc 3d": 1, "B 2p": 1, "the rest": 3}, "shares_within_0.3_eV_of_the_conduction_band_bottom_percent": {"Sc 3d": 43, "Bi 6p": 42, "O 2p": 5, "B 2p": 4, "the rest": 7}, "shares_of_the_highest_filled_state_percent": {"O 2p": 83, "Bi 6s": 13, "B 2p": 1, "the rest": 3}, "shares_of_the_lowest_empty_state_percent": {"Bi 6p": 47, "Sc 3d": 39, "B 2p": 4, "O 2p": 3, "the rest": 8}}, "ground_state": {"method": "r²SCAN", "program": "our DFT code", "energy_above_hull_meV_per_atom": 0, "magnetic_order": "none"}, "notes_on_the_results": {"notes": ["The remaining notes are on the crystal's structure and ground state.", "Without spin–orbit coupling, a wide gap in r²SCAN of an oxide of Bi is typically within about 10% of the measured edge of absorption."]}, "run_times": {"this_property": ["Our DFT code, r²SCAN single point with density of states (10 atoms, 6×6×6 k-mesh, 14×14×14 k-mesh for the density of states): 13 s on 16 vCPUs (AMD EPYC)."]}}